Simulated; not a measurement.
{"material": "amorphous MgSrO₂ on 4H-SiC", "family": "amorphous insulators on GaN and silicon carbide", "design": {"channel": "4H-SiC", "host": "Mg", "guest": "Sr", "share": 0.5, "nitrogen": 0}, "what": "one cell of amorphous MgSrO₂", "formula": "Mg29Sr29O58", "method": "Quenched from the melt with the learned potential PET-MAD, which also gave the vibrations, and relaxed with its cell in r²SCAN (our DFT code). The gap with vibrations is from one snapshot, so its difference from the gap at rest is noisy. A gap is at Γ. It passes over one filled level for every 20 anions, and up to as many empty ones that are spread over fewer than ten atoms. The optical permittivity is from r²SCAN in VASP.", "check_against_measurements": {"summary": "Barriers for holes were compared with 18 photoemission values from three groups, mostly of simple oxides on GaN. A change of insulator within one group's values was 0.63 eV off, against 1.03 eV for predicting no change, but among the metal oxides alone it was hardly better than predicting no change. Barriers for electrons failed the same check (1.6 eV off, no better than no change), and oxynitrides, the interface's own dipole and the other properties are unchecked.", "properties": {"barrier for holes": {"bar": "missed, with an error in a change of 0.63 eV, where 0.5 was allowed and predicting no change gives 1.03", "least_change_taken_as_resolved": "0.65 eV"}}, "failed": {"barrier for electrons": "an error in a change of 1.63 eV, against a bar of 0.50 and 1.60 for predicting no change"}}, "known_limit": "Against 12 measured cases on GaN and SiC, ten of this method's conduction edges were within about 0.8 eV, as often high as low. MgO's was about 3 eV too low, and that of an oxide of Al and Ti 1.5 eV too high. So a change in the barrier for electrons between insulators was no better than predicting none.", "caveats": ["By our own rule, a cell is partly crystallised if its cations' strongest Bragg peak is over half a perfect crystal's. Glassy ones have 0.15 to 0.4 of it, and some lie between.", "The hybrid's gaps of these glasses can miss those of real films by about 2 eV either way. Silica's is 9.9 eV against a measured 8.9 (Afanas'ev and Stesmans, 2000), and MgO's barriers on GaN are 2.3 eV for holes and 0.1 for electrons, against a measured 1.2 and 2.8 (Supardan and colleagues, 2019)."], "quench_ps": 13.8, "partly_crystallised": false, "density_g_cm3": 3.771, "optical_permittivity_zz": 3.127, "gap_ev": {"r2scan": 3.053, "hse06": 3.987, "dielectric_dependent_pbe0": 5.323, "dielectric_dependent_pbe0_with_vibrations": 5.11}, "cations": {"Mg": {"anions_around": 4.172, "median_bond_angstrom": 1.988}, "Sr": {"anions_around": 5.621, "median_bond_angstrom": 2.527}}, "largest_force_left_ev_angstrom": 0.023, "structure_from_learned_potential": {"lattice_angstrom": [[12.279, 0.0, 0.0], [0.0, 12.279, 0.0], [0.0, 0.0, 12.279]], "sites_fractional": [["O", 0.9075, 0.2337, 0.7653], ["O", 0.4764, 0.82, 0.0987], ["Sr", 0.8378, 0.6524, 0.9296], ["Sr", 0.0593, 0.0371, 0.331], ["Mg", 0.5136, 0.063, 0.8085], ["O", 0.1653, 0.1589, 0.2074], ["O", 0.7407, 0.1473, 0.6165], ["Mg", 0.7286, 0.7489, 0.2095], ["Sr", 0.5334, 0.6074, 0.452], ["Mg", 0.7096, 0.3918, 0.3942], ["O", 0.2295, 0.9704, 0.4553], ["Mg", 0.1971, 0.2316, 0.0593], ["Mg", 0.7101, 0.9939, 0.6344], ["O", 0.0324, 0.645, 0.6463], ["Mg", 0.2598, 0.8358, 0.3655], ["O", 0.6268, 0.2634, 0.3537], ["Mg", 0.5911, 0.7328, 0.0255], ["Sr", 0.9295, 0.8095, 0.713], ["Mg", 0.8035, 0.1229, 0.7748], ["Mg", 0.9983, 0.3453, 0.4508], ["O", 0.6551, 0.4609, 0.5299], ["O", 0.6246, 0.5747, 0.0394], ["O", 0.3389, 0.2713, 0.9831], ["Sr", 0.1518, 0.6869, 0.8204], ["Mg", 0.7344, 0.4642, 0.0813], ["Sr", 0.0845, 0.4712, 0.0393], ["O", 0.008, 0.3952, 0.6029], ["O", 0.8869, 0.5072, 0.0595], ["O", 0.7449, 0.7424, 0.7592], ["O", 0.3553, 0.5198, 0.9907], ["O", 0.118, 0.0798, 0.6781], ["Mg", 0.09, 0.7499, 0.5466], ["O", 0.1779, 0.8322, 0.6744], ["Sr", 0.0477, 0.7869, 0.1138], ["Sr", 0.8767, 0.3535, 0.9167], ["O", 0.6058, 0.9513, 0.7462], ["Sr", 0.8085, 0.3381, 0.6234], ["Mg", 0.554, 0.5361, 0.1841], ["O", 0.063, 0.4353, 0.3348], ["O", 0.7164, 0.1491, 0.1766], ["O", 0.3899, 0.98, 0.8696], ["O", 0.5017, 0.7086, 0.8887], ["O", 0.3739, 0.4921, 0.4582], ["O", 0.2021, 0.7078, 0.4464], ["Sr", 0.3336, 0.0794, 0.3249], ["Mg", 0.6409, 0.2998, 0.1937], ["Sr", 0.4207, 0.3527, 0.3321], ["Sr", 0.2867, 0.4358, 0.8323], ["O", 0.5485, 0.1157, 0.9695], ["O", 0.6651, 0.8819, 0.5314], ["O", 0.6114, 0.6579, 0.2711], ["Sr", 0.0909, 0.2785, 0.761], ["Sr", 0.5258, 0.3007, 0.9001], ["Mg", 0.695, 0.1656, 0.0187], ["Sr", 0.4506, 0.3641, 0.6162], ["O", 0.3923, 0.2224, 0.4626], ["Sr", 0.2049, 0.9663, 0.8258], ["O", 0.2501, 0.3701, 0.1947], ["Sr", 0.9071, 0.5389, 0.2589], ["O", 0.4279, 0.798, 0.3836], ["Sr", 0.9939, 0.0997, 0.9702], ["Mg", 0.3712, 0.1013, 0.9868], ["Mg", 0.5694, 0.892, 0.3994], ["O", 0.0893, 0.2143, 0.4256], ["Mg", 0.3, 0.644, 0.0731], ["O", 0.3011, 0.6101, 0.7124], ["O", 0.5067, 0.4843, 0.7977], ["O", 0.2089, 0.888, 0.2233], ["O", 0.7302, 0.8005, 0.0514], ["O", 0.2729, 0.788, 0.9883], ["O", 0.0014, 0.887, 0.5248], ["O", 0.0605, 0.283, 0.9853], ["Sr", 0.2297, 0.5586, 0.3025], ["O", 0.8445, 0.3084, 0.4243], ["Mg", 0.3265, 0.875, 0.1174], ["Mg", 0.9833, 0.5115, 0.7133], ["Mg", 0.3649, 0.3926, 0.0892], ["Sr", 0.1967, 0.5074, 0.5707], ["O", 0.7182, 0.4442, 0.2388], ["O", 0.9857, 0.7758, 0.9042], ["Mg", 0.1377, 0.9533, 0.5825], ["Sr", 0.2342, 0.1858, 0.5566], ["O", 0.0127, 0.9865, 0.1302], ["Mg", 0.4773, 0.7387, 0.2429], ["O", 0.3989, 0.6086, 0.1995], ["Mg", 0.1389, 0.2957, 0.2864], ["O", 0.153, 0.6238, 0.133], ["O", 0.5076, 0.383, 0.1565], ["O", 0.8458, 0.9812, 0.7183], ["Mg", 0.4479, 0.6305, 0.7547], ["Sr", 0.5633, 0.1464, 0.501], ["O", 0.8641, 0.0487, 0.3653], ["Mg", 0.5015, 0.5547, 0.9426], ["O", 0.6789, 0.8823, 0.2801], ["O", 0.2598, 0.3447, 0.6652], ["Sr", 0.6782, 0.5635, 0.7035], ["O", 0.5245, 0.6929, 0.633], ["O", 0.7998, 0.0892, 0.9338], ["Sr", 0.5545, 0.0072, 0.169], ["Sr", 0.9341, 0.0972, 0.5677], ["Mg", 0.4146, 0.8343, 0.9285], ["Sr", 0.8318, 0.8558, 0.4166], ["Sr", 0.3423, 0.7684, 0.5795], ["O", 0.7009, 0.3243, 0.013], ["Mg", 0.6228, 0.8084, 0.6737], ["Mg", 0.1767, 0.0232, 0.1271], ["Mg", 0.7758, 0.1812, 0.3359], ["O", 0.1931, 0.0832, 0.9793], ["O", 0.0919, 0.4885, 0.8359], ["O", 0.3583, 0.0296, 0.1295], ["Sr", 0.741, 0.9068, 0.8831], ["O", 0.8832, 0.7393, 0.2526], ["O", 0.5047, 0.2046, 0.7297], ["O", 0.8383, 0.4899, 0.7785], ["O", 0.5114, 0.0296, 0.3587], ["Sr", 0.8222, 0.9773, 0.1733]]}, "structure_after_r2scan": {"lattice_angstrom": [[12.386, -0.036, -0.33], [-0.036, 12.471, 0.071], [-0.33, 0.071, 11.908]], "sites_fractional": [["O", 0.9098, 0.2252, 0.7736], ["O", 0.48, 0.8226, 0.0919], ["Sr", 0.8413, 0.6529, 0.9362], ["Sr", 0.0599, 0.0412, 0.336], ["Mg", 0.5121, 0.0601, 0.8058], ["O", 0.1755, 0.1578, 0.2171], ["O", 0.7402, 0.1423, 0.6152], ["Mg", 0.7332, 0.7518, 0.2112], ["Sr", 0.5229, 0.6089, 0.4476], ["Mg", 0.7044, 0.3934, 0.395], ["O", 0.2375, 0.9616, 0.4624], ["Mg", 0.1994, 0.2344, 0.0642], ["Mg", 0.7121, 0.9882, 0.6309], ["O", 0.0252, 0.6451, 0.6396], ["Mg", 0.2627, 0.8339, 0.3611], ["O", 0.6201, 0.2671, 0.3535], ["Mg", 0.5936, 0.7319, 0.0205], ["Sr", 0.9247, 0.8044, 0.7092], ["Mg", 0.8001, 0.1198, 0.7772], ["Mg", 0.9976, 0.3398, 0.4525], ["O", 0.6486, 0.4592, 0.531], ["O", 0.6266, 0.576, 0.0366], ["O", 0.3338, 0.2745, 0.9769], ["Sr", 0.1531, 0.6833, 0.8243], ["Mg", 0.733, 0.4639, 0.0773], ["Sr", 0.0871, 0.4689, 0.0491], ["O", 0.0028, 0.393, 0.6076], ["O", 0.8867, 0.5021, 0.0662], ["O", 0.7452, 0.7376, 0.765], ["O", 0.35, 0.5269, 0.987], ["O", 0.1186, 0.0751, 0.682], ["Mg", 0.0918, 0.7505, 0.5453], ["O", 0.1792, 0.8278, 0.6786], ["Sr", 0.0477, 0.7897, 0.1181], ["Sr", 0.8783, 0.3524, 0.9226], ["O", 0.6066, 0.95, 0.7435], ["Sr", 0.8096, 0.3356, 0.6254], ["Mg", 0.5645, 0.5368, 0.1865], ["O", 0.0715, 0.4333, 0.3425], ["O", 0.7124, 0.1551, 0.1797], ["O", 0.3869, 0.9803, 0.8644], ["O", 0.4958, 0.7066, 0.8837], ["O", 0.3693, 0.4876, 0.4529], ["O", 0.2023, 0.7092, 0.4436], ["Sr", 0.3417, 0.0702, 0.3314], ["Mg", 0.637, 0.3029, 0.1893], ["Sr", 0.422, 0.3519, 0.3253], ["Sr", 0.2802, 0.441, 0.8267], ["O", 0.545, 0.1184, 0.9687], ["O", 0.6785, 0.8679, 0.5337], ["O", 0.6173, 0.6635, 0.2729], ["Sr", 0.0909, 0.2808, 0.7651], ["Sr", 0.5175, 0.2999, 0.8974], ["Mg", 0.6928, 0.1685, 0.0164], ["Sr", 0.4417, 0.37, 0.6115], ["O", 0.3847, 0.2233, 0.456], ["Sr", 0.1982, 0.9536, 0.8382], ["O", 0.2442, 0.371, 0.1851], ["Sr", 0.9043, 0.5365, 0.2703], ["O", 0.4305, 0.8021, 0.3765], ["Sr", 0.9952, 0.1019, 0.9577], ["Mg", 0.3668, 0.1038, 0.9825], ["Mg", 0.5781, 0.8901, 0.4], ["O", 0.0888, 0.2128, 0.4338], ["Mg", 0.303, 0.6499, 0.07], ["O", 0.2938, 0.6095, 0.7054], ["O", 0.499, 0.4823, 0.796], ["O", 0.2135, 0.8882, 0.2149], ["O", 0.7348, 0.7942, 0.0485], ["O", 0.2748, 0.7929, 0.9791], ["O", 0.0055, 0.8892, 0.523], ["O", 0.0595, 0.2824, 0.9886], ["Sr", 0.2358, 0.5611, 0.3011], ["O", 0.8417, 0.3118, 0.4229], ["Mg", 0.3307, 0.8806, 0.1115], ["Mg", 0.9805, 0.5123, 0.7126], ["Mg", 0.3599, 0.3975, 0.0821], ["Sr", 0.1856, 0.5061, 0.56], ["O", 0.7113, 0.4482, 0.2382], ["O", 0.9878, 0.7751, 0.9049], ["Mg", 0.1412, 0.9512, 0.5861], ["Sr", 0.2423, 0.1797, 0.5682], ["O", 0.0128, 0.9909, 0.1301], ["Mg", 0.4831, 0.7405, 0.2374], ["O", 0.4055, 0.6085, 0.2023], ["Mg", 0.1464, 0.2942, 0.2947], ["O", 0.158, 0.6304, 0.1246], ["O", 0.506, 0.3879, 0.1453], ["O", 0.8489, 0.9794, 0.7245], ["Mg", 0.4424, 0.6265, 0.7482], ["Sr", 0.5599, 0.1566, 0.5128], ["O", 0.8665, 0.0541, 0.3678], ["Mg", 0.4964, 0.5537, 0.9442], ["O", 0.6844, 0.8869, 0.2752], ["O", 0.2547, 0.346, 0.6596], ["Sr", 0.6732, 0.5595, 0.7087], ["O", 0.5203, 0.6919, 0.63], ["O", 0.7966, 0.0865, 0.9424], ["Sr", 0.557, 0.0137, 0.1709], ["Sr", 0.9375, 0.0943, 0.5759], ["Mg", 0.4164, 0.8342, 0.9223], ["Sr", 0.8365, 0.8579, 0.4157], ["Sr", 0.3403, 0.778, 0.5833], ["O", 0.6985, 0.3251, 0.0077], ["Mg", 0.6229, 0.8034, 0.6748], ["Mg", 0.1771, 0.0262, 0.13], ["Mg", 0.7697, 0.1817, 0.343], ["O", 0.1926, 0.0867, 0.9793], ["O", 0.0912, 0.4883, 0.8394], ["O", 0.3634, 0.0318, 0.1306], ["Sr", 0.7502, 0.9032, 0.885], ["O", 0.8869, 0.7332, 0.2601], ["O", 0.4991, 0.1999, 0.7207], ["O", 0.8383, 0.4854, 0.7769], ["O", 0.5237, 0.0303, 0.3708], ["Sr", 0.8232, 0.9909, 0.1699]]}, "run_times": ["r²SCAN and HSE06 on the channel's crystal in our DFT code (8 atoms): 8 s on 16 vCPUs (Intel Xeon).", "melt, quench and vibrations of the glass with PET-MAD, 6 runs (116 atoms): 2,060 to 2,735 s each on 4 vCPUs (AMD EPYC).", "r²SCAN relaxation of the glass in our DFT code, 6 runs (116 atoms): 131 to 851 s each on 16 vCPUs (AMD EPYC).", "levels of the glass in our DFT code, once with HSE06 and twice with dielectric-dependent PBE0, 6 runs (116 atoms): 345 to 571 s each on 16 vCPUs (AMD EPYC, Intel Xeon).", "melt and quench of the insulator on the channel with PET-MAD, 10 runs (288 atoms): 709 to 2,894 s each on 16 vCPUs (AMD EPYC, Intel Xeon).", "r²SCAN relaxation of the stack in our DFT code, 10 runs (384 atoms): 237 to 1,064 s each on 16 vCPUs (AMD EPYC, Intel Xeon)."]}